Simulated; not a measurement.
{"fragment": "IrCl", "formula": "IrCl", "covered_by": "I*, 5 in the cell, or 4.9 a nm²", "face": "IrAl(110)", "about": "Part of a network of reactions for the thermal atomic layer deposition of IrAl on itself. The slab was cut from the crystal at rev-vdW-DF2's lattice (a = 3.006 Å), and is 6.5 Å thick, with its lowest 50% of atoms held and Al and Ir outermost. In rev-vdW-DF2 it had the lowest surface energy, by only 1 to 3%, of 8 endings of 5 low-index faces that aren't polar, each in its smallest cell, at chemical potentials midway between those of the film's equilibria with its two neighbouring solids. In rev-vdW-DF2's tests of this slab with Cl, CO and an adatom, a finer k-mesh than the energies' moved an energy of adsorption by up to 0.04 eV (2.2%), a wider cell (where the site was the same) by 0.02 eV (1.0%), and more held layers by 0.08 eV (4.1%), where the percentages are of those energies' mean size.", "method": "Plane-wave PAW DFT in our DFT code. rev-vdW-DF2 made the structures and vibrations, from starts that learned potentials proposed, and r²SCAN+rVV10, optB88-vdW and RPBE are single points on those structures. optB88-vdW is close kin to rev-vdW-DF2, so their agreement shows little. RPBE has no dispersion, so it binds large fragments too weakly, to the slab and to each other. A star marks what is adsorbed. Energies are electronic, with no zero-point energy unless they say so. PET-MAD ran with D3 dispersion. The slab is Al32Ir32, with its lowest 32 atoms held, in a cell of 1.02 nm² by 22.5 Å, with a dipole correction. Its k-mesh is 2×2 shifted for structures and 3×3 for energies, which are extrapolated from a Gaussian smearing of 0.2 eV. Each energy had a search for lower electronic states. rev-vdW-DF2's also tested for a magnet, and the other methods have spin only where it found one. In a bond or a structure the slab's atoms are marked (s) and the layer's (l), and z is from the slab's highest atom under the layer alone. Atoms count as bonded within 1.22 times the sum of their covalent radii plus 0.1 Å, and hollows of different stacking aren't told apart. Wavenumbers are with the slab held still, so by the reduced mass the stretch of a bond to one of its atoms is too low, by up to about half where that atom is much the lighter. The layer is held still too, so the stretch of a heavy atom's bond to one of its light atoms can be several times too low. The layer's copies are spectators, and whatever the equation names is added to them. Every structure has that same count, which stay whole on the slab but are arranged anew, and its energy is taken against the layer alone, as its own search arranged it, which needn't be the lowest way. What is added can squeeze the spectators into the rest of a small cell, which can cost more than on a wide face at this coverage. Only a metal atom that is added, bare or in a complex, may bond to spectators, and not if one of its ligands is their like. Any other bond to one counts as another species, and so as another step. Whether such a layer would form, or last at a process's temperature, isn't tested here.", "the_layer_alone_in_rev-vdW-DF2": {"copies_by_their_bonds": {"I to 1 Al and 2 Ir": 3, "I to 1 Al and 1 Ir": 2}}, "known_errors": ["Against 9 binding energies of H, O and small molecules on Ru, Rh and Ir, derived from measurements, the mean absolute error was 0.33 eV (29% of the mean size) in rev-vdW-DF2, 0.49 (43%) in r²SCAN+rVV10, 0.33 (29%) in optB88-vdW and 0.29 (25%) in RPBE. In rev-vdW-DF2, all of them were too strong. RPBE's error is mostly that of NH₃ and two alkanes, which it binds too weakly or not at all. In rev-vdW-DF2, 7 differences between them of over 0.2 eV (0.61 on average) were 25% off, and 100% had the right sign. So rev-vdW-DF2 missed our pass mark (0.2 eV and 25%, with differences under 50% off and 85% right in sign). Trends between faces are barely tested. No measured case had a halogen, a precursor or a large ligand, or was on Mo or a compound.", "In all 26 whole reactions that were checked against tabulated enthalpies (of metal halides, carbonyls and RuO₄), all four methods put the way from the gaseous precursor to the film too far uphill, by a mean 1.6 to 1.9 eV a molecule (47% to 57% of the mean size). Their spread doesn't show this error, and how it's shared among the steps is unknown.", "That check is of clean faces. Among spectators only two values were checked, water's binding among O on Ru and CO's barrier to burning among O on Rh (with 0.44 of a layer, against the measured 0.5), and the mean absolute error was 0.18 eV (20% of the mean size) in rev-vdW-DF2, 0.33 (37%) in r²SCAN+rVV10, 0.18 (21%) in optB88-vdW and 0.27 (30%) in RPBE. These are too few for a pass.", "A lower arrangement may exist. A fragment that is no step's reactant has seldom had such a start.", "Of 161 random states and tops on covered faces, a search twice as long from another seed found one lower by over 0.1 eV for 29 (18%), by 1.12 eV at most, and only a higher one for 25. It found one for 1 of the 2 that had none.", "In 14 random cases with no spin in the narrower cells, VASP's r²SCAN+rVV10 gave the saddles' heights over their two ends within 0.008 eV of this program's on average (1.0% of their mean size), and 0.04 eV at worst."], "search": "The learned potential PET-MAD relaxed 72 starts, and then 32 changes to the lowest. Some were set aside, as a spectator rose out of contact with the slab (1 start); it broke up (1 start). Another learned potential relaxed the lowest again. DFT relaxed 3 of the proposed structures.", "reaction": "Ir(solid) + HCl(g) → IrCl* + 0.5 H2(g)", "its_energy_eV": {"covered": {"rev-vdW-DF2": 0.05, "r²SCAN+rVV10": -0.03, "optB88-vdW": -0.11, "RPBE": 0.59, "range": "0.70 eV, 359% of their mean size (0.16 eV without RPBE)", "signs": "differ"}, "clean": {"rev-vdW-DF2": 0.13, "r²SCAN+rVV10": 0.11, "optB88-vdW": -0.04, "RPBE": 0.21}}, "rise_from_the_clean_face_eV": {"rev-vdW-DF2": -0.08, "r²SCAN+rVV10": -0.14, "optB88-vdW": -0.07, "RPBE": 0.38, "range": "0.52 eV, 310% of their mean size (0.07 eV without RPBE)", "signs": "differ, but only by RPBE's"}, "in_rev-vdW-DF2": {"bonded": "Ir to 2 Al and 2 Ir; Cl to 1 Ir; Ir to a spectator's I", "bonded_on_the_clean_face": "Ir to 2 Al and 2 Ir", "bonds_to_the_slab_Å": {"Ir1–Al(s)": [2.36, 2.39], "Ir1–Ir(s)": [2.79, 2.84], "Cl2–Ir(s)": [2.49]}, "own_bonds_Å": {"Ir1–Cl2": 2.31}, "bader_charge_e": -1.24, "bader_charges_e": {"Ir1": -0.85, "Cl2": -0.39}, "work_function_eV": {"the_layer_alone": 4.8, "with_it": 4.89}, "wavenumbers_cm-1": "104 119 126 143 180 303", "to_the_nearest_spectators_Å": ["Ir1–I(l) 2.59", "Ir1–I(l) 3.86", "Cl2–I(l) 3.97"], "structure_Å": "Ir1 0.00 0.00 1.63; Cl2 1.84 -1.20 2.32; Al(s) 0.90 1.32 -0.11; Al(s) -1.01 -1.35 -0.06; Ir(s) -1.81 1.23 -0.18; Ir(s) 1.71 -1.27 -0.17; I(l) -1.85 1.54 2.58; I(l) -1.03 -3.65 2.34; I(l) 5.81 -1.15 2.29"}, "run_times": ["a search for a fragment's layers with the learned potential PET-MAD (74 atoms): 1,020 s on 16 vCPUs (AMD EPYC).", "anneals by molecular dynamics, and relaxations with a learned potential, and not DFT (69 atoms): 111 s on one shared H100.", "relaxations with a learned potential, and not DFT, 2 runs (69 to 71 atoms): 1 s each on one shared H100.", "rev-vdW-DF2 relaxation of a slab in our DFT code, 7 runs (69 to 71 atoms): 52 to 102 s each on 16 vCPUs (AMD EPYC, Intel Xeon).", "rev-vdW-DF2 single point on a slab in our DFT code, with a search for lower electronic states, 3 runs (69 to 71 atoms): 21 to 284 s each on 16 vCPUs (AMD EPYC, Intel Xeon).", "a search for a fragment's poses with the learned potential PET-MAD (66 atoms): 179 s on 16 vCPUs (Intel Xeon).", "a search for a fragment's poses among spectators with the learned potential PET-MAD (71 atoms): 171 s on 16 vCPUs (AMD EPYC).", "r²SCAN+rVV10 single point on a slab in our DFT code, with a search for lower electronic states, 2 runs (69 to 71 atoms): 102 to 111 s each on 16 vCPUs (AMD EPYC).", "optB88-vdW single point on a slab in our DFT code, with a search for lower electronic states, 2 runs (69 to 71 atoms): 47 to 57 s each on 16 vCPUs (AMD EPYC).", "RPBE single point on a slab in our DFT code, with a search for lower electronic states, 2 runs (69 to 71 atoms): 38 to 58 s each on 16 vCPUs (AMD EPYC, Intel Xeon).", "rev-vdW-DF2 force constants of an adsorbate by finite differences in our DFT code (71 atoms): 127 s on 16 vCPUs (AMD EPYC)."]}